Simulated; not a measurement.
{"material": "amorphous SiO₂/largely crystalline HfO₂ with an oxide layer of Ga, at 3.6×10¹⁴ cations/cm²", "family": "thinner and thicker dipole layers between amorphous silica and largely crystalline hafnia", "design": {"dopant": "Ga", "codopant": null, "share": 50, "cations": 4}, "added_cations_1e14_per_cm2": {"Ga": 3.63}, "method": "Learned potentials made this structure. NEP89 quenched the two films, and PET-MAD relaxed them, and then, with every mass set to 25 u, melted the middle of the stack at 5000 K, held it at 3200 K for 4.5 ps, cooled it to 1400 K in 9 ps and then to 100 K, and relaxed it. r²SCAN at 500 eV (PAW, Γ point, dipole correction) then relaxed it for up to 12 steps, towards 0.12 eV/Å. Atoms tagged 0 stayed where the potentials put them, and those tagged 2 moved as one body. The undoped stacks' and crystalline oxides' values were calculated beforehand in the DFT code, with the same PAW files. A threshold shift is the vacuum step of a blank, which is the same stack with a layer of HfO₂, less this stack's. The blank's layer has as many cations as this one. What HSE06 adds to the blank is taken from a blank with eight. No cell was tested for whether bonds still join the silica to the hafnia.", "check_against_measurements": "At this dose the method failed its check. With La, Al and Y, mean shifts from the blank were 0.165 V off, where predicting no shift gives 0.166, though the three came out in the measured order. From the stack with no layer, which wasn't the check's zero, they were 0.05 V off. The measured values were interpolated or scaled from other doses, and the other elements and quantities are unchecked at this one. No measured shift was compared for Ga.", "limits": "There is no silicon channel, gate metal or fixed charge, and the layer was put at the interface by hand. The potentials have no explicit long-range electrostatics. PET-MAD's energies favour large dipoles more than r²SCAN's do, so it probably exaggerates differences between layers. The slab's free faces can set its gap. The melt's height is fixed by an assumed volume for each oxide, which the added thickness mostly repeats.", "note": "This is one small glass. Its step scatters from glass to glass by 0.6 to 1.2 V, depending on the layer, so only the mean of many is a prediction. A state's shares are as the DFT code divides it among the atoms, and another division would give other shares.", "zero_of_the_shifts": "The blank only adds HfO₂ to HfO₂, which should shift nothing, yet its vacuum step lies 0.21 ± 0.05 V from that of the stack with no layer, for an unknown cause. So the zero of these shifts is unsure by about that much, and those from the blank were mostly more negative than the measured ones.", "threshold_shift_of_all_cells_V": {"mean": 0.1, "standard_error": 0.074, "cells": 126, "mean_from_the_stack_with_no_layer": 0.311}, "r2SCAN": {"vacuum_step_hafnia_less_silica_eV": -2.035, "slab_gap_eV": 3.326, "highest_filled_state_shares": {"O": 0.95, "Si": 0.03, "Hf": 0.01, "Ga": 0.02}, "lowest_empty_state_shares": {"O": 0.46, "Si": 0.02, "Hf": 0.07, "Ga": 0.45}, "threshold_shift_V": 0.465, "largest_force_left_eV_per_angstrom": 0.535, "dopants": {"Ga": {"effective_coordination_number": 3.59, "oxygen_bond_angstrom": 1.829, "share_of_its_oxygens_on_Si": 0.54, "share_of_its_oxygens_on_Hf": 0.54}}, "Si_O_Si_bridges": 41, "oxygens_on_one_Si": 14, "O_O_bonds": 0}, "structure_from_the_learned_potentials": {"cell_angstrom": [10.5, 10.5, 27.0], "elements": "O O O O O Si Si O O O O O O O Si O O Si O O O Si Si Si Si O O Si O O O Si O Si O O O O O O O Si O O O Si O Si O O Si Si O O Si O Si O O Si Si O O O Si O Si O O Si O Si Hf Hf Hf Hf Hf O O O O Hf O O Hf O Hf Hf Hf O O O O Hf O Hf O O O O O O O O O O O O O O O Hf Hf O Hf O Hf O O O Hf O Hf O O O O Hf O Hf O Hf Hf Hf O O O O O O O O O Hf Ga Ga O Ga Ga O O O O O", "tags": "1110111100111110000111101000101100000110110110000100000100101100011000012121212121222121221112221112222122112112122122121111221111112122122122111111111111", "positions_angstrom": [[10.107, 8.32, 13.109], [2.808, 7.798, 10.395], [2.024, 4.622, 9.807], [6.349, 4.383, 5.488], [6.8, 9.051, 8.895], [3.39, 7.703, 11.956], [1.431, 3.738, 11.03], [4.743, 8.618, 12.208], [3.03, 7.819, 5.841], [0.044, 4.913, 8.219], [0.051, 0.367, 9.515], [8.044, 5.086, 10.78], [7.949, 0.661, 10.115], [6.72, 6.94, 11.795], [0.925, 9.251, 13.091], [4.617, 9.996, 6.009], [5.6, 1.878, 5.495], [1.66, 4.864, 8.275], [2.139, 3.711, 7.243], [1.314, 2.184, 10.715], [7.12, 9.485, 11.549], [6.603, 5.819, 10.606], [2.53, 8.919, 9.217], [7.954, 4.515, 5.753], [6.322, 8.348, 12.438], [3.749, 8.804, 8.19], [10.024, 2.492, 7.174], [2.183, 3.877, 5.622], [5.314, 4.93, 10.822], [4.959, 3.397, 7.568], [0.782, 0.034, 12.089], [8.986, 3.819, 11.031], [3.728, 3.622, 5.192], [8.817, 10.15, 5.889], [9.662, 0.844, 5.157], [1.021, 2.878, 5.027], [1.15, 9.013, 8.187], [4.991, 2.268, 12.323], [6.526, 6.51, 9.129], [2.187, 6.271, 7.68], [2.688, 3.828, 12.055], [7.905, 3.198, 17.064], [5.723, 0.973, 7.967], [9.206, 8.753, 9.723], [2.498, 10.308, 10.075], [6.803, 7.678, 8.04], [1.872, 5.429, 5.213], [10.202, 9.527, 8.671], [5.679, 7.827, 6.871], [2.244, 8.417, 12.857], [5.149, 3.364, 5.94], [10.038, 2.383, 5.546], [9.385, 9.998, 7.39], [8.171, 4.303, 7.368], [5.798, 0.552, 6.385], [3.806, 2.392, 9.603], [9.48, 3.697, 8.116], [8.848, 3.365, 5.006], [6.228, 2.534, 10.012], [4.233, 8.568, 6.675], [7.811, 9.59, 10.031], [9.227, 3.13, 9.585], [7.244, 10.468, 6.005], [8.555, 5.945, 5.236], [9.135, 7.288, 5.955], [10.49, 4.251, 11.576], [5.188, 2.296, 8.764], [8.223, 7.359, 7.314], [0.26, 7.228, 6.133], [1.817, 6.752, 6.169], [8.934, 8.699, 5.154], [1.188, 0.612, 10.6], [0.945, 1.388, 21.557], [5.177, 5.065, 17.924], [3.539, 3.138, 20.472], [10.25, 1.404, 17.812], [8.788, 6.638, 20.449], [8.689, 4.441, 16.417], [2.423, 4.887, 20.177], [9.422, 6.686, 18.236], [7.668, 4.889, 20.164], [4.47, 1.653, 14.207], [4.91, 3.142, 21.946], [7.352, 10.132, 21.982], [6.204, 1.387, 21.568], [0.964, 2.998, 18.105], [3.54, 6.64, 20.47], [7.115, 0.27, 15.477], [8.786, 10.138, 20.448], [2.097, 3.136, 21.994], [8.907, 3.086, 18.397], [0.886, 10.36, 17.387], [1.256, 8.06, 16.681], [6.205, 4.888, 21.566], [10.154, 3.138, 21.924], [0.949, 4.886, 21.559], [6.366, 0.798, 13.691], [8.3, 2.769, 12.062], [3.719, 6.674, 18.354], [4.95, 1.394, 19.987], [4.95, 8.388, 19.986], [7.353, 6.638, 21.98], [2.095, 6.638, 21.986], [1.343, 5.164, 17.018], [7.669, 8.388, 20.162], [10.197, 1.392, 19.968], [3.115, 1.375, 16.634], [3.213, 3.282, 14.599], [10.197, 8.392, 19.969], [2.089, 6.005, 14.623], [3.829, 3.141, 18.287], [6.206, 8.386, 21.564], [6.9, 1.473, 11.634], [7.353, 3.139, 21.982], [0.949, 8.389, 21.557], [3.905, 4.918, 16.43], [3.538, 10.141, 20.469], [4.909, 10.141, 21.941], [3.714, 6.248, 12.5], [2.094, 10.139, 21.99], [2.528, 9.892, 16.161], [3.873, 8.311, 16.244], [4.803, 1.295, 17.769], [1.012, 9.986, 14.592], [10.156, 6.639, 21.924], [4.909, 6.64, 21.946], [0.488, 2.152, 15.829], [5.131, 8.345, 17.851], [9.042, 10.234, 18.386], [2.62, 6.614, 16.357], [3.539, 0.009, 14.506], [10.119, 4.833, 17.85], [8.786, 3.139, 20.449], [2.443, 3.336, 16.667], [2.421, 1.39, 20.174], [10.197, 4.886, 19.971], [6.126, 10.031, 17.176], [2.424, 8.392, 20.176], [4.947, 4.893, 19.986], [3.773, 10.08, 18.289], [10.153, 10.144, 21.923], [7.668, 1.388, 20.171], [6.232, 6.704, 17.651], [10.017, 8.596, 17.636], [2.981, 4.912, 13.538], [8.796, 8.755, 14.228], [8.839, 0.245, 14.2], [10.387, 0.96, 14.69], [4.382, 3.412, 11.014], [8.803, 8.858, 16.059], [8.267, 1.709, 16.453], [6.968, 8.558, 13.948], [6.414, 3.416, 17.618], [5.625, 1.673, 15.905]]}, "structure_after_r2SCAN": {"cell_angstrom": [10.5, 10.5, 27.0], "elements": "O O O O O Si Si O O O O O O O Si O O Si O O O Si Si Si Si O O Si O O O Si O Si O O O O O O O Si O O O Si O Si O O Si Si O O Si O Si O O Si Si O O O Si O Si O O Si O Si Hf Hf Hf Hf Hf O O O O Hf O O Hf O Hf Hf Hf O O O O Hf O Hf O O O O O O O O O O O O O O O Hf Hf O Hf O Hf O O O Hf O Hf O O O O Hf O Hf O Hf Hf Hf O O O O O O O O O Hf Ga Ga O Ga Ga O O O O O", "tags": "1110111100111110000111101000101100000110110110000100000100101100011000012121212121222121221112221112222122112112122122121111221111112122122122111111111111", "positions_angstrom": [[10.0, 8.446, 13.095], [2.709, 7.906, 10.424], [2.052, 4.641, 9.799], [6.349, 4.383, 5.488], [6.801, 9.037, 8.917], [3.315, 7.897, 11.956], [1.405, 3.808, 11.024], [4.663, 8.806, 12.144], [3.03, 7.819, 5.841], [0.044, 4.913, 8.219], [0.063, 0.41, 9.447], [7.976, 5.152, 10.809], [7.987, 0.714, 10.079], [6.581, 7.069, 11.614], [0.827, 9.35, 13.072], [4.617, 9.996, 6.009], [5.6, 1.878, 5.495], [1.66, 4.864, 8.275], [2.139, 3.711, 7.243], [1.282, 2.246, 10.743], [7.075, 9.588, 11.512], [6.533, 5.857, 10.541], [2.518, 8.982, 9.19], [7.954, 4.515, 5.753], [6.233, 8.434, 12.348], [3.749, 8.804, 8.19], [10.024, 2.492, 7.174], [2.183, 3.877, 5.622], [5.212, 5.023, 10.794], [4.959, 3.397, 7.568], [0.742, 0.094, 12.006], [8.96, 3.912, 11.022], [3.728, 3.622, 5.192], [8.817, 10.15, 5.889], [9.662, 0.844, 5.157], [1.021, 2.878, 5.027], [1.15, 9.013, 8.187], [5.084, 2.414, 12.236], [6.492, 6.455, 9.037], [2.187, 6.271, 7.68], [2.652, 3.926, 12.053], [8.145, 3.977, 16.603], [5.723, 0.973, 7.967], [9.212, 8.795, 9.754], [2.508, 10.393, 10.018], [6.803, 7.678, 8.04], [1.872, 5.429, 5.213], [10.202, 9.527, 8.671], [5.679, 7.827, 6.871], [2.155, 8.485, 12.944], [5.149, 3.364, 5.94], [10.038, 2.383, 5.546], [9.385, 9.998, 7.39], [8.171, 4.303, 7.368], [5.798, 0.552, 6.385], [3.816, 2.375, 9.592], [9.48, 3.697, 8.116], [8.848, 3.365, 5.006], [6.264, 2.579, 9.975], [4.233, 8.568, 6.675], [7.813, 9.644, 10.014], [9.201, 3.182, 9.599], [7.244, 10.468, 6.005], [8.555, 5.945, 5.236], [9.135, 7.288, 5.955], [10.471, 4.362, 11.535], [5.207, 2.302, 8.757], [8.223, 7.359, 7.314], [0.26, 7.228, 6.133], [1.817, 6.752, 6.169], [8.934, 8.699, 5.154], [1.186, 0.68, 10.53], [1.018, 2.071, 21.222], [5.363, 5.767, 17.589], [3.612, 3.821, 20.137], [10.296, 2.03, 17.334], [8.86, 7.321, 20.114], [9.111, 5.081, 15.959], [2.496, 5.569, 19.842], [9.442, 7.334, 17.939], [7.741, 5.572, 19.829], [4.533, 1.956, 14.103], [4.983, 3.825, 21.611], [7.425, 10.815, 21.647], [6.277, 2.069, 21.233], [0.989, 3.646, 17.494], [3.613, 7.322, 20.134], [7.283, 0.825, 15.437], [8.858, 10.82, 20.113], [2.169, 3.818, 21.658], [8.991, 3.805, 18.036], [0.923, 10.899, 17.293], [1.228, 8.572, 16.429], [6.278, 5.57, 21.231], [10.227, 3.82, 21.589], [1.022, 5.568, 21.224], [6.3, 0.873, 13.702], [8.321, 2.852, 12.07], [3.808, 7.36, 18.024], [5.022, 2.077, 19.652], [5.023, 9.071, 19.65], [7.426, 7.321, 21.645], [2.168, 7.321, 21.651], [1.714, 5.944, 17.326], [7.742, 9.07, 19.826], [10.269, 2.074, 19.632], [3.141, 2.016, 16.366], [3.564, 3.706, 14.472], [10.27, 9.075, 19.634], [1.892, 5.653, 14.884], [3.989, 3.85, 17.933], [6.279, 9.068, 21.229], [6.951, 1.526, 11.611], [7.426, 3.822, 21.647], [1.021, 9.072, 21.222], [4.146, 5.69, 16.07], [3.611, 10.824, 20.134], [4.982, 10.824, 21.606], [3.679, 6.479, 12.575], [2.167, 10.821, 21.655], [2.458, 10.488, 15.959], [3.847, 8.936, 15.945], [4.787, 1.908, 17.488], [0.863, 10.208, 14.482], [10.228, 7.322, 21.588], [4.982, 7.322, 21.61], [0.479, 2.319, 15.341], [5.151, 8.988, 17.536], [9.029, 10.932, 18.027], [2.678, 7.197, 16.134], [3.291, 0.515, 14.225], [10.326, 5.525, 17.546], [8.859, 3.822, 20.114], [2.627, 4.125, 16.304], [2.494, 2.073, 19.839], [10.27, 5.569, 19.636], [6.195, 10.661, 17.045], [2.497, 9.074, 19.841], [5.02, 5.575, 19.651], [3.772, 10.693, 17.985], [10.226, 10.826, 21.588], [7.741, 2.07, 19.836], [6.349, 7.443, 17.361], [10.021, 9.234, 17.384], [2.956, 5.122, 13.453], [8.606, 9.082, 14.027], [8.726, 0.546, 13.739], [10.328, 1.229, 14.142], [4.345, 3.479, 10.946], [8.688, 9.557, 15.834], [8.392, 2.428, 16.077], [6.885, 8.512, 13.828], [6.663, 4.366, 16.996], [5.744, 2.231, 15.742]]}, "run_times": ["melt and quench of 2 cells with the learned potential PET-MAD, 64 runs (154 atoms): 1,950 to 4,652 s each on 4 vCPUs (AMD EPYC, Intel Xeon).", "r²SCAN relaxation, 128 runs (154 atoms): 86 to 663 s each on 16 vCPUs (AMD EPYC, Intel Xeon).", "HSE06 single point, 4 runs (154 atoms): 330 to 685 s each on 16 vCPUs (AMD EPYC, Intel Xeon)."]}